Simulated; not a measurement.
{"formula": "Rb3USb3Se8", "space_group": "R-3m", "property": "band gap", "method": {"name": "HSE06, without phonons or spin–orbit coupling", "program": "dft", "known_error": "We have no test on such magnets, and in our tests on four magnetic dioxides of actinides HSE06 missed the measured gap by 0.3 eV on average."}, "notes": ["Whether the gap is direct is judged in the zone of the magnetic cell, which is twice as large as the crystal's primitive cell and folds its bands.", "Spin–orbit coupling, which is left out, splits a partly filled f shell, and may change this gap markedly.", "The remaining notes are on the crystal's structure and ground state.", "A partly filled 5f shell has several states in r²SCAN, and a calculation can end in one that is up to 0.1 eV per atom above the lowest, with another gap and another ranking of the magnetic orders.", "The ground state's moments on uranium are the spins alone, without the orbital moments that spin–orbit coupling brings. The real moments on uranium, and their order, may be quite different, or they may vanish.", "r²SCAN puts the filled 5f levels of uranium too high and the empty ones too low, so the real gap may be much wider than r²SCAN's.", "r²SCAN+rVV10 can choose the wrong magnetic order, or give one to a crystal that really has none."], "caution": "The crystal's structure or ground state is in some doubt; see the notes after the results.", "structure": {"cell": {"a": 8.349, "c": 24.1}, "sites": [["Rb", "9d", 0.5, 0, 0.5], ["U", "3a", 0, 0, 0], ["Sb", "9e", 0.5, 0, 0], ["Se", "6c", 0, 0, 0.2667], ["Se", "18h", 0.1649, 0.8351, 0.0648]], "relaxed_in": "r²SCAN+rVV10", "starting_structure": "a calculated one from the Alexandria database"}, "values": {"band_gap_eV": 1.45, "gap_type": "indirect", "least_direct_gap_eV": 1.61, "band_gap_with_spin_orbit_eV": null}, "ground_state": {"method": "r²SCAN+rVV10", "program": "dft", "energy_above_hull_meV_per_atom": 27, "band_gap_eV": 0.78, "band_gap_with_spin_orbit_eV": 0.6, "magnetic_order": "antiferromagnetic"}, "notes_on_the_results": {"notes": ["HSE06 with spin–orbit coupling isn't set up here for magnets. The change that the coupling makes in r²SCAN+rVV10 would leave a gap of 1.27 eV, but what it does to this partly filled shell there needn't hold in HSE06.", "The remaining notes are on the crystal's structure and ground state.", "In its magnetic order, a distortion shifts atoms by up to 0.02 Å, which is averaged out in the structure that is given.", "The ground state's band edges weren't searched for again with spin–orbit coupling, so its gap with that may be too wide."]}, "run_times": {"this_property": ["HSE06 single point with band energies, with its SCF unconverged (30 atoms, 8 k-points, bands at 4 k-points, spin-polarised): 2.7 min on 32 vCPUs (AMD EPYC).", "HSE06 single point with band energies, 2 runs (30 atoms, 8 k-points, bands at 4 k-points, spin-polarised): 31 to 39 min each on 32 vCPUs (AMD EPYC).", "PBEsol+U single point, 2 runs (30 atoms, 4 k-points, spin-polarised): 23 s to 4.9 min each on 4 vCPUs (AMD EPYC).", "PBEsol+U search for the lowest filling of the orbitals (30 atoms, 4 k-points, spin-polarised, light settings): 3.8 min on 16 vCPUs (AMD EPYC).", "Together these used 40 vCPU-hours."]}}